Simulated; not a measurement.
{"formula": "MgFeSi2O6", "space_group": "C2/c", "property": "Bader charges", "method": {"name": "r²SCAN+U (U = 2.5 eV on Fe), with Bader's analysis of the density", "program": "our DFT code", "known_error": "In our tests on over 100 crystals, our DFT code's and VASP's mean charges of an element differed by 0.01 e in the median, and by about 0.3 e at most, in perchlorates, where our DFT code's match a calculation with all the electrons."}, "notes": ["Sites are numbered by element in the order of the structure's list, and are given only where an element's atoms differ by 0.05 e or more.", "A Bader charge is not an oxidation state: in a salt it's usually smaller, and in an alloy it also counts how the atoms share the space.", "Our own script averages the atoms' charges, and gives any maximum of the density on a bond between two like atoms of a non-metal or metalloid to those atoms.", "The remaining notes are on the crystal's structure and ground state.", "In our tests on oxides, the gap in r²SCAN with a U missed measured ones by 0.5 eV on average, and was about as often too wide as too narrow.", "r²SCAN+U can choose the wrong magnetic order, or give one to a crystal that really has none."], "values": {"mean_charges_e": {"Mg": 1.77, "Fe": 1.52, "Si": 3.32, "O": -1.66}, "charges_of_unlike_sites_e": {"O1": -1.63, "O2": -1.63, "O3": -1.71}, "mean_basin_volumes_Å3": {"Mg": 5.0, "Fe": 9.4, "Si": 2.8, "O": 15.2}}, "structure": {"cell": {"a": 10.073, "b": 8.881, "c": 5.358, "beta": 112.02}, "sites": [["Mg", "4e", 0, 0.2385, 0.25], ["Fe", "4e", 0, 0.5969, 0.25], ["Si", "8f", 0.2063, 0.0883, 0.6959], ["O", "8f", 0.1184, 0.2418, 0.6494], ["O", "8f", 0.121, 0.404, 0.1765], ["O", "8f", 0.1523, 0.0288, 0.3779]], "relaxed_in": "r²SCAN+U (U = 2.5 eV on Fe)", "starting_structure": "a calculated one from the Alexandria database"}, "ground_state": {"method": "r²SCAN+U", "program": "our DFT code", "energy_above_hull_meV_per_atom": 32, "magnetic_order": "antiferromagnetic"}, "notes_on_the_results": {"notes": ["The remaining notes are on the crystal's structure and ground state.", "The crystal lies 32 meV per atom above another structure of this formula, one from the Materials Project in space group Pbca."]}, "run_times": {"this_property": ["Our DFT code, r²SCAN+U single point with Bader charges (40 atoms, 112 k-points, spin-polarised): 58 s on 16 vCPUs (AMD EPYC)."]}}